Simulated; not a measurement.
{"step": "Al(CH3)2BrCl* → Al(CH3)2Br* + Cl*", "face": "Al₃Ti(110)", "about": "Part of a network of reactions for the thermal atomic layer deposition of Al3Ti on itself. The slab was cut from the crystal at rev-vdW-DF2's lattice (a = 3.833, c = 8.610 Å), and is 8.1 Å thick, with its lowest 57% of atoms held and Al outermost. In rev-vdW-DF2 it had the lowest surface energy of 23 endings of 9 low-index faces that aren't polar, each in its smallest cell, at chemical potentials midway between those of the film's equilibria with its two neighbouring solids. In rev-vdW-DF2's tests of this slab with Cl, CO and an adatom, a finer k-mesh than the energies' moved an energy of adsorption by up to 0.03 eV (1.9%), a wider cell (where the site was the same) by 0.007 eV (0.5%), and more held layers by 0.07 eV (4.5%), where the percentages are of those energies' mean size.", "method": "Plane-wave PAW DFT in our DFT code. rev-vdW-DF2 made the structures and vibrations, from starts that learned potentials proposed, and r²SCAN+rVV10, optB88-vdW and RPBE are single points on those structures. optB88-vdW is close kin to rev-vdW-DF2, so their agreement shows little, and RPBE has no dispersion, so it binds large fragments too weakly. A star marks what is adsorbed. Each fragment is alone in its cell on a clean face, where a film that grows is crowded and rough. Energies are electronic, with no zero-point energy unless they say so. The slab is Al66Ti18, with its lowest 48 atoms held, in a cell of 1.40 nm² by 27.5 Å, with a dipole correction. Its k-mesh is 2×2 shifted for structures and 3×3 shifted for energies, which are extrapolated from a Gaussian smearing of 0.2 eV. Each energy had a search for lower electronic states. rev-vdW-DF2's also tested for a magnet, and the other methods have spin only where it found one. Wavenumbers are with the slab held still, so by the reduced mass the stretch of a bond to one of its atoms is too low, by up to about half where that atom is much the lighter. Reactants and products are each at their lowest found, and apart, from runs that aren't among those timed here. Atoms count as bonded within 1.22 times the sum of their covalent radii plus 0.1 Å, and hollows of different stacking aren't told apart.", "search": "The learned potential PET-MAD began 18 scans and 40 guesses with the bonds half made, and refined the lowest, which it also tried at 24 other places. Another learned potential climbed from 32 copies of the lowest tops. DFT tried 3 of the lowest paths, and a lower one may exist. Moves between sites and conformers are taken to be faster than the step. One calculator jumped between all these structures, which is the likely cause of any warning on its trajectory's energy.", "known_errors": ["Against 15 barriers of small molecules on Ru, Rh, Ir and NiAl, derived from measurements (three are those of functionals that match molecular beams, one of them RPBE), the mean absolute error was 0.41 eV (46% of the mean size) in rev-vdW-DF2, 0.50 (55%) in r²SCAN+rVV10, 0.35 (39%) in optB88-vdW and 0.16 (18%) in RPBE. On average rev-vdW-DF2 put the 7 from the gas 0.56 eV (77%) too low, the 5 splittings on the surface 0.29 eV (31%) too low and the 3 recombinations 0.28 eV (22%) too high. In rev-vdW-DF2, 29 differences between them of over 0.2 eV (0.87 on average) were 58% off, and 86% had the right sign. So rev-vdW-DF2 missed our pass mark (0.2 eV and 25%, with differences under 50% off and 85% right in sign). RPBE met it. Trends between faces are barely tested. No measured case had a halogen, a precursor or a large ligand, or was on Mo or a silicide.", "In all 26 whole reactions that were checked against tabulated enthalpies (of metal halides, carbonyls and RuO₄), all four methods put the way from the gaseous precursor to the film too far uphill, by a mean 1.6 to 1.9 eV a molecule (47% to 57% of the mean size). Their spread doesn't show this error, and how it's shared among the steps is unknown.", "A random 162 steps were searched again on PET-MAD alone, about three times as hard and from another seed. In rev-vdW-DF2 its top was over 0.1 eV lower (about 14% of a typical barrier) in 24, and that much higher in 11. Only 10 of the lower ones were converged saddles that lead to the products, and those were at most 0.5 eV lower.", "As a test of the program alone, VASP made r²SCAN+rVV10 single points on the same structures for 1099 steps of smaller fragments without spin. Its barriers differed from our DFT code's by a mean 0.004 eV (0.6% of their mean size), and by at most 0.03."], "outcome": "On the lowest proposed path DFT couldn't converge this step's saddle, so the barrier is only an estimate, which may be too high or too low. The top is no stationary point: DFT relaxed it with its reacting coordinates held where PET-MAD's path was highest, and with springs on any other bond within the adsorbate that was about to part. Its distances from the slab were held too, as a first relaxation slid away from that point or was otherwise unsound. ", "reaction_energy_eV": {"rev-vdW-DF2": 0.05, "r²SCAN+rVV10": 0.04, "optB88-vdW": 0.18, "RPBE": 0.26, "range": "0.22 eV, 166% of their mean size (0.14 eV without RPBE)", "signs": "agree"}, "in_rev-vdW-DF2": {"apart": {"Al(CH3)2BrCl*": "Br to 1 Al; Cl to 1 Al", "Al(CH3)2Br*": "Al to 4 Al and 1 Ti; Br to 2 Al", "Cl*": "Cl to 2 Al"}, "at_the_top": {"bonds_to_the_slab_Å": {"Br2–Al(s)": [2.59, 2.63], "Cl11–Al(s)": [2.5]}, "own_bonds_Å": {"Al1–Br2": 2.89, "Al1–C3": 1.95, "Al1–C7": 1.95, "Al1–Cl11": 2.24}, "bader_charge_e": -0.95, "bader_charges_e": {"Al1": 2.21, "Br2": -0.82, "C3": -0.72, "C7": -0.73, "Cl11": -0.9}, "work_function_eV": {"clean": 4.3, "with_it": 4.24}, "largest_move_of_a_slab_atom_Å": 0.12, "wavenumbers_cm-1": "61i 28 32 41 48 75 102 111 128 135 138 163 176 199 360 537 590 665 682 708 710 1179 1185 1391 1394 1395 1401 2916 2926 2981 2994 3018 3019", "structure_Å": "Al1 0.00 0.00 3.10; Br2 -0.75 2.65 2.21; C3 -1.74 -0.05 3.99; H4 -1.96 0.88 4.54; H5 -1.79 -0.89 4.69; H6 -2.53 -0.19 3.24; C7 1.80 0.70 3.35; H8 1.83 1.72 3.77; H9 2.34 0.73 2.38; H10 2.38 0.03 4.01; Cl11 0.39 -2.14 2.55; Al(s) 0.61 2.78 0.01; Al(s) -2.18 2.76 0.01; Al(s) 0.57 -1.57 0.12"}}, "notes": ["Past the top further bonds part, to give Al(CH3)Br* + CH3* + Cl*, so the path doesn't end at the equation's products, and any backward rate follows only from detailed balance."], "run_times": ["a search for a fragment's poses with the learned potential PET-MAD (95 atoms): 615 s on 16 vCPUs (Intel Xeon).", "a search for a step's saddles with the learned potential PET-MAD (95 atoms): 1,416 s on 16 vCPUs (AMD EPYC).", "rev-vdW-DF2 search for a saddle and its ends in our DFT code, with the learned potential PET-MAD choosing the steps, 3 runs (95 atoms): 289 to 8,808 s each on 16 vCPUs (AMD EPYC, Intel Xeon).", "rev-vdW-DF2 relaxation of a slab in our DFT code (84 atoms): 22 s on 16 vCPUs (AMD EPYC).", "rev-vdW-DF2 single point on a slab in our DFT code, with a search for lower electronic states, 3 runs (84 to 95 atoms): 15 to 220 s each on 16 vCPUs (AMD EPYC).", "r²SCAN+rVV10 single point on a slab in our DFT code, with a search for lower electronic states, 2 runs (84 to 95 atoms): 85 to 266 s each on 16 vCPUs (AMD EPYC, Intel Xeon).", "optB88-vdW single point on a slab in our DFT code, with a search for lower electronic states, 2 runs (84 to 95 atoms): 29 to 52 s each on 16 vCPUs (AMD EPYC).", "RPBE single point on a slab in our DFT code, with a search for lower electronic states, 2 runs (84 to 95 atoms): 21 to 31 s each on 16 vCPUs (AMD EPYC).", "searches for saddles and their ends with a learned potential, and not DFT (95 atoms): 24 s on one shared H100.", "rev-vdW-DF2 relaxation of a held top in our DFT code, with the learned potential PET-MAD choosing the steps, 2 runs (95 atoms): 59 to 75 s each on 16 vCPUs (AMD EPYC).", "rev-vdW-DF2 force constants of an adsorbate by finite differences in our DFT code, 2 runs (95 atoms): 698 to 905 s each on 16 vCPUs (Intel Xeon)."]}